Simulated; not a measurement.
{"formula": "SrGa2O4", "space_group": "Ama2", "property": "piezoelectric response", "method": {"name": "r²SCAN, from the Berry phases and stresses of strained cells, the Born charges and the vibrations at Γ, at 0 K", "program": "dft", "known_error": "In our tests of r²SCAN on three crystals like wurtzite, d₃₃ was 2 to 20% from the measured one, and a soft crystal's coefficients, or those whose electrons' and atoms' parts largely cancel, can be much further off."}, "notes": ["The remaining notes are on the crystal's structure and ground state.", "The gap in r²SCAN is typically 20 to 30% too narrow, by our tests."], "caution": "The crystal's structure or ground state is in some doubt; see the notes after the results.", "structure": {"cell": {"a": 8.59, "b": 8.982, "c": 5.317}, "sites": [["Sr", "4b", 0.25, 0.0053, 0], ["Ga", "8c", 0.0524, 0.1767, 0.4589], ["O", "4a", 0, 0, 0.3057], ["O", "4b", 0.25, 0.2195, 0.343], ["O", "8c", 0.0544, 0.1711, 0.8029]], "relaxed_in": "r²SCAN", "starting_structure": "a calculated one from the Open Quantum Materials Database"}, "values": {"largest_longitudinal_e_C_per_m2": null, "largest_longitudinal_d_pC_per_N": null, "largest_shear_d_pC_per_N": null, "size_of_hydrostatic_d_pC_per_N": null, "largest_longitudinal_g_mV_m_per_N": null, "largest_thickness_coupling_k2_percent": null, "largest_shear_thickness_coupling_k2_percent": null, "largest_clamped_film_e31f_C_per_m2": null, "largest_harvesting_figure_GPa": null, "e_C_per_m2": null, "d_pC_per_N": null}, "ground_state": {"method": "r²SCAN", "program": "dft", "energy_above_hull_meV_per_atom": 28, "magnetic_order": "none"}, "notes_on_the_results": {"notes": ["No reliable coefficients were found. A vibration at Γ is imaginary, at 49i cm⁻¹, so in r²SCAN the crystal would distort, unless zero-point motion or heat holds it. The response to a strain is given only at a minimum. That vibration's kinetic energy is 58% O, 31% Ga and 11% Sr. Moving the atoms along the vibration at 49i cm⁻¹ would lower the space group to Cc.", "The remaining notes are on the crystal's structure and ground state.", "The crystal lies 28 meV per atom above another structure of this formula, one from the Materials Project in space group P2_1/c."]}, "run_times": {"this_property": ["r²SCAN DFPT Γ-point phonons, permittivity and Born charges with their ground state (14 atoms, 48 k-points, further k-points of its own for the field's response): 27 s on 16 vCPUs (AMD EPYC)."]}}